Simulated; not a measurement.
{"formula": "K3InBr6", "space_group": "P2_1/c", "property": "orbital make-up of the electronic states", "method": {"name": "r²SCAN+rVV10, with Löwdin's projections of the states", "program": "our DFT code", "known_error": "In our tests on 61 crystals, our DFT code and VASP agreed within 0.05 eV on a centre and 1 point on a share nine times in ten, but another choice of orbitals often changes a share by 10 to 60% of itself, and typically moves a centre by 0.1 eV, or by 0.3 for an early metal's d and 0.7 for a metal's p."}, "notes": ["Our DFT code projects the states on free atoms' orbitals, made orthogonal by Löwdin's method, and our own script averages over energy, so counts and shares are approximate.", "A shell's centre is the mean energy of the middle 80% of its filled states, over all its element's atoms, and its marks are the means around their 10% and 90% points. Its count includes its share of the bonds, so a formally empty shell has one too.", "Energies are from the valence-band top, and states are counted down to −17 eV. A shell may have gaps between its marks, so its centre is a mean and needn't be a level. Weight in a distant band can pull a mark far out, and the centre too.", "The shares of the highest filled and the lowest empty state are means over any states that are degenerate with them. Those within 0.3 eV can differ, since a flatter band nearby can outweigh that state.", "The rest of the states lies in shells that aren't named, such as most elements' outer s, or in no orbital, as between the atoms. Most metals' empty p shells aren't projected on, so their neighbours' counts and shares take in part of that weight.", "These states are calculated without spin–orbit coupling, which would split Br 4p and In 5p.", "The remaining notes are on the crystal's structure and ground state.", "The gap of a halide in r²SCAN+rVV10 is typically 25 to 35% too narrow, by our tests."], "caution": "The crystal's structure or ground state is in some doubt; see the notes after the results.", "values": {"filled_shells": {"K 3p": {"electrons_per_atom": 6.0, "centre_eV": -11.67, "lower_mark_eV": -11.8, "upper_mark_eV": -11.6}, "In 5s": {"electrons_per_atom": 0.9, "centre_eV": -5.22, "lower_mark_eV": -13.2, "upper_mark_eV": -4.4}, "In 5p": {"electrons_per_atom": 1.5, "centre_eV": null, "lower_mark_eV": null, "upper_mark_eV": -2.1}, "Br 4p": {"electrons_per_atom": 5.6, "centre_eV": -0.87, "lower_mark_eV": -2.4, "upper_mark_eV": -0.1}}, "shares_within_0.3_eV_of_the_valence_band_top_percent": {"Br 4p": 99, "the rest": 1}, "shares_within_0.3_eV_of_the_conduction_band_bottom_percent": {"In 5s": 47, "Br 4p": 39, "the rest": 14}, "shares_of_the_highest_filled_state_percent": {"Br 4p": 99, "the rest": 1}, "shares_of_the_lowest_empty_state_percent": {"In 5s": 39, "Br 4p": 29, "the rest": 32}}, "structure": {"cell": {"a": 7.442, "b": 8.208, "c": 13.111, "beta": 123.54}, "sites": [["K", "2a", 0, 0, 0], ["K", "4e", 0.213, 0.0938, 0.7515], ["In", "2d", 0.5, 0, 0.5], ["Br", "4e", 0.1446, 0.1648, 0.4437], ["Br", "4e", 0.2792, 0.7153, 0.4333], ["Br", "4e", 0.4015, 0.0431, 0.272]], "relaxed_in": "r²SCAN+rVV10", "starting_structure": "a calculated one from the Alexandria database"}, "ground_state": {"method": "r²SCAN+rVV10", "program": "our DFT code", "energy_above_hull_meV_per_atom": 0, "magnetic_order": "none"}, "notes_on_the_results": {"notes": ["Part of In 5p lies far down, among the s bands, which pull its lower mark down to −13.3 eV, and can pull its centre too, which comes out at −5.87 eV, so neither is given as a value.", "The highest energy at which K 3p holds most of the states is −11.52 eV, and the next band begins 7.00 eV above that.", "The remaining notes are on the crystal's structure and ground state.", "Learned potentials relaxed some other structures of this formula and put them higher, and DFT didn't calculate them, so one may still be lower."]}, "run_times": {"this_property": ["Our DFT code, r²SCAN+rVV10 single point with density of states (20 atoms, 36 k-points, 280-point k-mesh for the density of states): 56 s on 16 vCPUs (Intel Xeon)."]}}